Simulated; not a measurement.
{"formula": "Ba2RhZn", "space_group": "P2_1/m", "property": "orbital make-up of the electronic states", "method": {"name": "r²SCAN, with Löwdin's projections of the states", "program": "our DFT code", "known_error": "In our tests on 61 crystals, our DFT code and VASP agreed within 0.05 eV on a centre and 1 point on a share nine times in ten, but another choice of orbitals often changes a share by 10 to 60% of itself, and typically moves a centre by 0.1 eV, or by 0.3 for an early metal's d and 0.7 for a metal's p."}, "notes": ["Our DFT code projects the states on free atoms' orbitals, made orthogonal by Löwdin's method, and our own script averages over energy, so counts and shares are approximate.", "A shell's centre is the mean energy of the middle 80% of its filled states, over all its element's atoms, and its marks are the means around their 10% and 90% points. Its count includes its share of the bonds, so a formally empty shell has one too.", "In our tests against measurement (in arXiv:1505.05245 and arXiv:2007.11150), r²SCAN put the d states of Zn and Cd 1.6 to 3.2 eV too high.", "Energies are from the Fermi level, and states are counted down to −12 eV, or −17 for Ba 5p and Zn 3d. A shell may have gaps between its marks, so its centre is a mean and needn't be a level. Weight in a distant band can pull a mark far out, and the centre too.", "Densities of states are of both spins, and are converged to about 5%, except beside narrow peaks and in dips. Those at the Fermi level are averaged over about 0.1 eV, so beside a steep edge they take in its tail.", "The rest of the states lies in shells that aren't named, such as most elements' outer s, or in no orbital, as between the atoms. Most metals' empty p shells aren't projected on, so their neighbours' counts and shares take in part of that weight.", "The empty d shell of Ba is projected on for the shares, and not for the counts.", "The d shell of Ba is wide enough to take in part of the neighbours' states, so its weight at the Fermi level can be too high.", "These states are calculated without spin–orbit coupling, which would split Ba 5p."], "caution": "The crystal's structure or ground state is in some doubt; see the notes after the results.", "structure": {"cell": {"a": 6.889, "b": 4.437, "c": 9.143, "beta": 108.7}, "sites": [["Ba", "2e", 0.2412, 0.25, 0.4565], ["Ba", "2e", 0.2338, 0.25, 0.9134], ["Rh", "2e", 0.5439, 0.25, 0.2627], ["Zn", "2e", 0.6389, 0.25, 0.7849]], "relaxed_in": "r²SCAN", "starting_structure": "a guess, made by putting other elements into a known structure and scaling its cell"}, "values": {"filled_shells": {"Ba 5p": {"electrons_per_atom": 6.0, "centre_eV": -14.12, "lower_mark_eV": -14.4, "upper_mark_eV": -13.9}, "Rh 4d": {"electrons_per_atom": 9.0, "centre_eV": -1.82, "lower_mark_eV": -2.5, "upper_mark_eV": -1.2}, "Zn 3d": {"electrons_per_atom": 10.0, "centre_eV": -7.3, "lower_mark_eV": -7.4, "upper_mark_eV": -7.2}}, "states_at_the_fermi_level_per_eV_per_atom": 0.51, "mean_states_per_eV_per_atom_in_ranges_from_the_fermi_level": {"−1.5 to 0 eV": 0.55, "−0.3 to 0 eV": 0.53, "0 to 0.3 eV": 0.71, "0 to 1.5 eV": 1.04}, "shares_at_the_fermi_level_percent": {"Ba 5d": 53, "Rh 4d": 12, "the rest": 35}, "states_at_the_fermi_level_per_eV_per_atom_of_its_element": {"Ba 5d": 0.54, "Rh 4d": 0.24, "Zn 3d": 0.007}}, "ground_state": {"method": "r²SCAN", "program": "our DFT code", "energy_above_hull_meV_per_atom": 55, "magnetic_order": "none"}, "notes_on_the_results": {"notes": ["Within 1.5 eV of the Fermi level the density of states, per eV and atom and averaged over about 0.1 eV, is highest (1.48) at +1.25 eV. Within 1.5 eV of the Fermi level it is lowest (0.22) at −0.60 eV.", "The remaining notes are on the crystal's structure and ground state.", "The crystal's relaxation moved far from the starting structure.", "The crystal lies 55 meV per atom above another structure of this formula, one from OQMD in space group P6_3/mmc."]}, "run_times": {"this_property": ["Our DFT code, r²SCAN single point with density of states, 2 runs (8 atoms, 192 k-points, 1,200-point k-mesh for the density of states): 58 to 63 s each on 16 vCPUs (Intel Xeon).", "Of these, the runs added for the analysis of the shells (methods run: r²SCAN) used 17 vCPU-minutes.", "Of these, the runs added for the analysis of the Fermi level (methods run: r²SCAN) used 15 vCPU-minutes.", "A calculation may also rest on runs that weren't added for it."]}}